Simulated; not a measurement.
{"material": "amorphous SiO₂/largely crystalline HfO₂ with an oxide layer of 75% Ti and 25% Te", "family": "dipole layers between amorphous silica and largely crystalline hafnia", "design": {"dopant": "Ti", "codopant": "Te", "share": 25}, "added_cations_1e14_per_cm2": {"Te": 1.81, "Ti": 5.44}, "method": "Learned potentials made this structure. NEP89 quenched the two films, and PET-MAD relaxed them, and then, with every mass set to 25 u, melted the middle of the stack at 5000 K, held it at 3200 K for 4.5 ps, cooled it to 1400 K in 9 ps and then to 100 K, and relaxed it. r²SCAN at 500 eV (PAW, Γ point, dipole correction) then relaxed it for up to 12 steps, towards 0.12 eV/Å. Atoms tagged 0 stayed where the potentials put them, and those tagged 2 moved as one body. The undoped stacks' and crystalline oxides' values were calculated beforehand in the DFT code, with the same PAW files. A threshold shift is the vacuum step of a blank, which is the same stack with a layer of HfO₂, less this stack's.", "check_against_measurements": "This method missed its check: for six elements, differences between mean shifts were 0.32 V off, where 0.25 was allowed and predicting no change gives 0.44. That supports a large change's direction, and not its size. The other quantities are unchecked. No measured shift was compared for Te. Measured with Ti alone, in other stacks: about +0.25 V for 1 nm of its oxide (Maeng et al., Applied Physics Letters 96, 082905, 2010).", "limits": "There is no silicon channel, gate metal or fixed charge, and the layer was put at the interface by hand. The potentials have no explicit long-range electrostatics. PET-MAD's energies favour large dipoles more than r²SCAN's do, so it probably exaggerates differences between layers. The slab's free faces can set its gap. The melt's height is fixed by an assumed volume for each oxide, which the added thickness mostly repeats.", "note": "This is one small glass. Its step scatters from glass to glass by 0.6 to 1.2 V, depending on the layer, so only the mean of many is a prediction. A state's shares are as the DFT code divides it among the atoms, and another division would give other shares.", "zero_of_the_shifts": "The blank only adds HfO₂ to HfO₂, which should shift nothing, yet its vacuum step lies 0.26 ± 0.05 V from that of the stack with no layer, for an unknown cause. So the zero of these shifts is unsure by about that much, and those from the blank were mostly more negative than the measured ones.", "threshold_shift_of_all_cells_V": {"mean": -0.373, "standard_error": 0.063, "cells": 126, "mean_from_the_stack_with_no_layer": -0.104}, "r2SCAN": {"vacuum_step_hafnia_less_silica_eV": -0.802, "slab_gap_eV": 3.319, "highest_filled_state_shares": {"Si": 0.0, "O": 0.75, "Hf": 0.02, "Te": 0.18, "Ti": 0.05}, "lowest_empty_state_shares": {"Si": 0.0, "O": 0.22, "Hf": 0.05, "Te": 0.04, "Ti": 0.69}, "threshold_shift_V": -0.724, "largest_force_left_eV_per_angstrom": 0.065, "dopants": {"Te": {"effective_coordination_number": 3.78, "oxygen_bond_angstrom": 1.973, "share_of_its_oxygens_on_Si": 0.0, "share_of_its_oxygens_on_Hf": 0.75}, "Ti": {"effective_coordination_number": 3.85, "oxygen_bond_angstrom": 1.84, "share_of_its_oxygens_on_Si": 0.09, "share_of_its_oxygens_on_Hf": 0.78}}, "Si_O_Si_bridges": 46, "oxygens_on_one_Si": 4, "O_O_bonds": 0}, "structure_from_the_learned_potentials": {"cell_angstrom": [10.5, 10.5, 30.0], "elements": "Si Si O O Si O Si O Si Si O O O O O O Si O O Si O O Si O O O O O Si O O O O Si O O Si Si O O Si O Si Si O O Si Si O O O O O O Si O O O O O O O Si O O Si O Si Si O O Si O O O Hf Hf O Hf Hf O Hf Hf O O O O O O Hf O O O O O O O O O Hf Hf O O O Hf Hf O O O Hf O O O O Hf O Hf O O Hf Hf O Hf Hf Hf Hf O O O O O Hf O Hf O O O O O Hf O O O Hf Te Ti O O Ti O Ti O O O Ti O O O Te O Ti O Ti O O O O O", "tags": "101011110001111000100001101100000001100111100011101010011100011000010001112212221112122122111221222121121112122221211122121121211122221121211122111111111111111111111111", "positions_angstrom": [[0.82, 3.976, 12.281], [3.743, 7.962, 6.537], [9.062, 7.405, 13.398], [6.683, 7.696, 8.432], [9.128, 6.2, 12.334], [1.216, 7.803, 9.873], [6.902, 10.496, 12.295], [2.712, 5.622, 9.583], [7.82, 4.75, 7.59], [2.595, 2.684, 7.867], [5.491, 1.182, 6.704], [4.07, 2.915, 12.994], [4.869, 5.434, 12.883], [5.61, 0.886, 12.967], [6.174, 9.995, 10.901], [7.615, 5.301, 9.109], [2.109, 6.927, 8.847], [10.08, 1.79, 8.703], [6.032, 6.755, 10.825], [6.416, 6.373, 9.317], [4.412, 10.348, 8.666], [3.906, 3.559, 8.186], [4.159, 0.345, 7.129], [8.298, 0.709, 11.802], [6.101, 7.539, 13.335], [9.396, 4.462, 7.427], [6.488, 0.44, 19.107], [4.26, 1.253, 10.834], [6.806, 7.455, 6.821], [1.114, 6.364, 7.715], [6.284, 1.548, 9.2], [2.072, 2.208, 9.303], [2.573, 7.153, 5.685], [4.028, 4.717, 9.307], [5.128, 5.672, 8.654], [0.382, 3.526, 10.77], [10.09, 7.972, 9.978], [6.64, 1.864, 7.635], [7.368, 5.939, 6.565], [2.294, 4.69, 12.315], [1.306, 1.089, 13.552], [5.074, 4.746, 18.702], [9.815, 0.092, 11.728], [9.496, 8.738, 6.893], [3.752, 9.564, 6.237], [1.523, 3.654, 7.193], [4.115, 1.415, 12.42], [0.584, 2.169, 9.901], [4.417, 4.109, 10.737], [0.493, 5.216, 5.498], [7.635, 5.486, 12.344], [6.892, 3.44, 7.358], [0.399, 0.967, 10.926], [9.544, 8.254, 8.454], [1.056, 6.641, 6.123], [9.48, 6.7, 10.798], [9.702, 9.207, 10.94], [2.718, 0.713, 12.792], [3.296, 7.754, 8.102], [2.926, 1.389, 6.976], [8.011, 1.134, 7.237], [0.06, 0.086, 13.173], [3.871, 4.325, 12.248], [10.473, 7.84, 5.94], [5.292, 7.533, 6.205], [9.605, 1.288, 7.209], [10.063, 10.273, 6.827], [5.296, 0.468, 9.884], [0.107, 3.94, 6.489], [7.954, 8.522, 6.35], [10.096, 2.412, 6.101], [6.202, 6.261, 12.36], [5.879, 2.462, 20.603], [8.694, 8.286, 16.746], [1.956, 4.096, 22.686], [8.676, 0.595, 24.067], [6.899, 5.731, 18.967], [4.674, 7.601, 22.492], [3.429, 0.597, 24.077], [6.09, 2.347, 22.967], [9.624, 5.69, 16.303], [1.913, 2.362, 19.278], [7.76, 7.926, 14.878], [9.927, 4.1, 22.481], [0.52, 2.494, 20.776], [9.926, 0.598, 22.485], [4.725, 2.351, 24.443], [5.865, 9.419, 20.958], [4.675, 0.601, 22.489], [0.843, 5.847, 22.967], [7.228, 6.019, 15.092], [6.271, 7.636, 18.863], [7.32, 9.88, 13.744], [9.924, 7.599, 22.482], [1.955, 7.599, 22.687], [6.706, 2.804, 15.144], [9.973, 2.35, 24.441], [7.533, 9.348, 24.491], [7.532, 5.843, 24.496], [6.267, 0.897, 15.122], [6.09, 9.347, 22.969], [2.669, 4.298, 19.364], [4.399, 0.966, 15.595], [2.282, 2.348, 24.503], [9.888, 7.59, 20.376], [9.952, 0.341, 20.231], [1.632, 2.264, 17.257], [2.284, 9.348, 24.502], [0.719, 9.172, 20.864], [3.428, 7.598, 24.079], [7.205, 0.597, 22.676], [4.675, 4.105, 22.492], [1.955, 0.598, 22.689], [3.367, 2.207, 20.779], [0.842, 2.347, 22.971], [3.635, 3.786, 16.556], [4.888, 7.793, 20.288], [5.648, 5.867, 20.843], [9.974, 9.344, 24.442], [8.679, 7.594, 24.068], [9.759, 4.252, 20.325], [7.532, 2.345, 24.49], [4.747, 0.616, 20.286], [2.062, 9.014, 19.014], [0.841, 9.347, 22.97], [3.378, 5.524, 17.654], [7.205, 4.098, 22.677], [3.394, 8.648, 14.458], [8.584, 1.876, 20.483], [7.253, 0.146, 16.623], [7.202, 7.595, 22.683], [3.428, 4.097, 24.078], [9.974, 5.845, 24.438], [8.678, 4.095, 24.066], [1.462, 5.994, 17.175], [9.115, 0.514, 18.326], [4.725, 5.848, 24.453], [10.217, 5.05, 12.772], [2.282, 5.848, 24.498], [4.354, 3.997, 20.416], [0.458, 5.814, 20.879], [3.541, 9.519, 20.219], [4.727, 9.35, 24.448], [6.088, 5.845, 22.975], [7.321, 2.269, 19.155], [2.183, 9.462, 15.528], [5.96, 8.594, 15.666], [3.308, 7.22, 19.083], [7.663, 4.313, 15.713], [7.28, 4.609, 17.38], [7.908, 9.754, 18.028], [0.911, 2.656, 13.258], [1.206, 0.418, 19.195], [8.824, 6.173, 19.511], [10.497, 7.25, 16.858], [4.235, 6.474, 16.154], [7.746, 4.104, 19.998], [0.363, 7.934, 18.586], [0.284, 4.087, 16.55], [2.705, 9.511, 17.221], [3.386, 2.051, 16.736], [1.628, 0.704, 15.084], [4.803, 7.558, 14.865], [3.869, 1.573, 18.466], [10.442, 3.788, 18.465], [9.233, 3.214, 15.866], [0.774, 8.304, 15.63], [8.713, 9.191, 19.97]]}, "structure_after_r2SCAN": {"cell_angstrom": [10.5, 10.5, 30.0], "elements": "Si Si O O Si O Si O Si Si O O O O O O Si O O Si O O Si O O O O O Si O O O O Si O O Si Si O O Si O Si Si O O Si Si O O O O O O Si O O O O O O O Si O O Si O Si Si O O Si O O O Hf Hf O Hf Hf O Hf Hf O O O O O O Hf O O O O O O O O O Hf Hf O O O Hf Hf O O O Hf O O O O Hf O Hf O O Hf Hf O Hf Hf Hf Hf O O O O O Hf O Hf O O O O O Hf O O O Hf Te Ti O O Ti O Ti O O O Ti O O O Te O Ti O Ti O O O O O", "tags": "101011110001111000100001101100000001100111100011101010011100011000010001112212221112122122111221222121121112122221211122121121211122221121211122111111111111111111111111", "positions_angstrom": [[0.828, 3.92, 12.31], [3.743, 7.962, 6.537], [9.096, 7.395, 13.349], [6.683, 7.696, 8.432], [9.154, 6.167, 12.318], [1.226, 7.82, 9.86], [6.946, 10.481, 12.28], [2.712, 5.621, 9.579], [7.82, 4.75, 7.59], [2.595, 2.684, 7.867], [5.491, 1.182, 6.704], [4.109, 2.899, 12.998], [4.883, 5.411, 12.851], [5.691, 0.912, 12.944], [6.21, 9.988, 10.887], [7.615, 5.301, 9.109], [2.109, 6.927, 8.847], [10.08, 1.79, 8.703], [6.048, 6.764, 10.831], [6.416, 6.373, 9.317], [4.412, 10.348, 8.666], [3.906, 3.559, 8.186], [4.159, 0.345, 7.129], [8.353, 0.693, 11.82], [6.153, 7.454, 13.397], [9.396, 4.462, 7.427], [6.497, 0.283, 19.065], [4.288, 1.241, 10.84], [6.806, 7.455, 6.821], [1.114, 6.364, 7.715], [6.284, 1.548, 9.2], [2.072, 2.208, 9.303], [2.573, 7.153, 5.685], [4.028, 4.717, 9.307], [5.128, 5.672, 8.654], [0.374, 3.458, 10.808], [10.097, 7.949, 9.976], [6.64, 1.864, 7.635], [7.368, 5.939, 6.565], [2.301, 4.636, 12.316], [1.376, 1.027, 13.566], [5.133, 4.546, 18.696], [9.859, 0.046, 11.731], [9.496, 8.738, 6.893], [3.752, 9.564, 6.237], [1.523, 3.654, 7.193], [4.176, 1.401, 12.429], [0.59, 2.128, 9.909], [4.413, 4.084, 10.723], [0.493, 5.216, 5.498], [7.659, 5.458, 12.3], [6.892, 3.44, 7.358], [0.44, 0.89, 10.892], [9.544, 8.254, 8.454], [1.056, 6.641, 6.123], [9.526, 6.65, 10.775], [9.684, 9.165, 10.946], [2.785, 0.684, 12.793], [3.296, 7.754, 8.102], [2.926, 1.389, 6.976], [8.011, 1.134, 7.237], [0.136, 0.025, 13.161], [3.883, 4.296, 12.24], [10.473, 7.84, 5.94], [5.292, 7.533, 6.205], [9.605, 1.288, 7.209], [10.063, 10.273, 6.827], [5.311, 0.455, 9.884], [0.107, 3.94, 6.489], [7.954, 8.522, 6.35], [10.096, 2.412, 6.101], [6.23, 6.228, 12.357], [5.909, 2.296, 20.576], [8.712, 8.163, 16.785], [1.967, 3.928, 22.69], [8.687, 0.427, 24.072], [6.94, 5.561, 18.975], [4.685, 7.433, 22.496], [3.44, 0.429, 24.081], [6.101, 2.178, 22.971], [9.719, 5.412, 16.39], [1.92, 2.207, 19.294], [7.831, 7.871, 14.9], [9.938, 3.931, 22.486], [0.547, 2.327, 20.799], [9.937, 0.43, 22.489], [4.736, 2.182, 24.448], [5.885, 9.255, 20.954], [4.686, 0.433, 22.494], [0.854, 5.679, 22.971], [7.494, 5.933, 15.079], [6.292, 7.444, 18.868], [7.334, 9.831, 13.722], [9.935, 7.43, 22.486], [1.966, 7.431, 22.691], [6.988, 2.808, 15.039], [9.984, 2.182, 24.446], [7.544, 9.18, 24.495], [7.544, 5.675, 24.5], [6.449, 0.944, 15.079], [6.101, 9.179, 22.973], [2.723, 4.137, 19.346], [4.588, 0.99, 15.57], [2.294, 2.179, 24.507], [9.904, 7.423, 20.376], [9.973, 0.156, 20.222], [1.557, 2.058, 17.23], [2.295, 9.18, 24.506], [0.746, 8.992, 20.858], [3.439, 7.429, 24.083], [7.216, 0.429, 22.68], [4.686, 3.936, 22.496], [1.966, 0.429, 22.693], [3.395, 2.033, 20.756], [0.853, 2.179, 22.975], [3.585, 3.578, 16.596], [4.915, 7.629, 20.285], [5.677, 5.694, 20.838], [9.985, 9.175, 24.446], [8.69, 7.426, 24.072], [9.794, 4.091, 20.354], [7.543, 2.177, 24.494], [4.769, 0.436, 20.274], [2.076, 8.841, 18.992], [0.852, 9.178, 22.974], [3.472, 5.371, 17.653], [7.216, 3.929, 22.681], [3.39, 8.531, 14.51], [8.588, 1.664, 20.475], [7.352, 0.046, 16.542], [7.213, 7.427, 22.688], [3.439, 3.929, 24.082], [9.985, 5.676, 24.443], [8.689, 3.926, 24.07], [1.609, 5.952, 17.112], [9.18, 0.338, 18.306], [4.736, 5.68, 24.458], [10.222, 4.998, 12.784], [2.293, 5.68, 24.502], [4.387, 3.831, 20.415], [0.487, 5.652, 20.889], [3.569, 9.352, 20.172], [4.738, 9.182, 24.452], [6.099, 5.677, 22.979], [7.345, 2.083, 19.146], [2.088, 9.269, 15.512], [6.024, 8.393, 15.755], [3.359, 7.061, 19.047], [7.935, 4.274, 15.75], [7.299, 4.49, 17.345], [7.973, 9.592, 17.954], [0.946, 2.595, 13.288], [1.237, 0.255, 19.209], [8.858, 5.987, 19.524], [10.602, 6.976, 16.87], [4.345, 6.245, 16.107], [7.79, 3.909, 19.972], [0.4, 7.732, 18.601], [0.442, 3.734, 16.619], [2.67, 9.369, 17.18], [3.391, 1.835, 16.705], [1.728, 0.597, 15.081], [4.83, 7.463, 14.904], [3.846, 1.375, 18.428], [10.584, 3.599, 18.541], [9.387, 2.904, 16.027], [0.69, 8.118, 15.565], [8.74, 9.018, 19.952]]}, "run_times": ["melt and quench of 2 cells with the learned potential PET-MAD, 64 runs (168 atoms): 2,744 to 5,994 s each on 4 vCPUs (AMD EPYC, Intel Xeon).", "r²SCAN relaxation, 128 runs (168 atoms): 97 to 1,153 s each on 16 vCPUs (AMD EPYC, Intel Xeon).", "HSE06 single point, 4 runs (168 atoms): 422 to 689 s each on 16 vCPUs (AMD EPYC, Intel Xeon)."]}